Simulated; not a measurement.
{"formula": "Ba3V4O13", "space_group": "C2/c", "property": "pair of antisites", "of": {"defect": "Ba and V on each other's sites", "charge": 0}, "method": {"name": "r²SCAN supercell, relaxed in a fixed cell", "program": "dft", "known_error": "It wasn't checked against measurement; in seven tests a larger cell changed it by up to 0.34 eV, and may change it by more where the two atoms aren't neighbours or leave their sites."}, "notes": ["Only the neutral defect was calculated, though in a crystal with a gap a charged one may cost less.", "An element's sites are numbered in the order in which the structure lists them.", "The remaining notes are on the crystal's structure and ground state.", "In our tests on thirteen oxides of pentavalent V, the gap in r²SCAN was from 13% narrower than the measured one to 30% wider, and more often wider."], "structure": {"cell": {"a": 15.966, "b": 8.878, "c": 10.243, "beta": 111.6}, "sites": [["Ba", "4e", 0, 0.1001, 0.25], ["Ba", "8f", 0.2028, 0.1713, 0.6899], ["V", "8f", 0.0904, 0.1929, -0.0018], ["V", "8f", 0.1108, 0.4769, 0.3646], ["O", "4e", 0, 0.4228, 0.25], ["O", "8f", 0.0198, 0.1585, 0.5459], ["O", "8f", 0.1107, 0.3933, -0.0063], ["O", "8f", 0.1297, 0.096, 0.8914], ["O", "8f", 0.1438, 0.1379, 0.166], ["O", "8f", 0.162, 0.3188, 0.4357], ["O", "8f", 0.1668, 0.4517, 0.7725]], "relaxed_in": "r²SCAN", "starting_structure": "a measured one from the Crystallography Open Database"}, "values": {"energy_to_exchange_two_nearby_atoms_eV": null}, "ground_state": {"method": "r²SCAN", "program": "dft", "energy_above_hull_meV_per_atom": 2, "magnetic_order": "none"}, "notes_on_the_results": {"notes": ["Its energy isn't settled. Of the 69 atoms over 5.0 Å away, it moves 2 by more than the 0.5 Å that is allowed. The largest such move is O's 0.53 Å, so the supercell may be too small for it, or the crystal unstable. In a supercell of 120 atoms that repeats every 10.2 Å, the calculation gave 2.80 eV for the exchange of Ba2–V2 (3.48 Å). A lone swap's energy in this crystal may be very different, so nothing here counts as a value. A learned potential (PET-OMat) finds the crystal itself ready to distort, which may be its own error, so DFT started from the undistorted crystal. Other minima weren't looked for, and one may be lower."]}, "run_times": {"this_property": ["The learned potential PET-OMat, relaxations of a supercell with an antisite pair (120 atoms, 8 defect positions): 2.5 min on 16 vCPUs (Intel Xeon).", "r²SCAN relaxation in a fixed cell, 10 runs (120 atoms, 4 k-points): from 1.8 min (9 steps) to 6.8 min (spin-polarised, 13 steps) on 16 vCPUs (AMD EPYC), summing to 47 min.", "r²SCAN single point, 19 runs: from 13 s (40 atoms, 3×3×3 k-mesh) to 2.7 min (120 atoms, 4 k-points, spin-polarised) on 16 vCPUs (AMD EPYC), summing to 28 min.", "r²SCAN single point (40 atoms, 12 k-points): 20 s on 4 vCPUs (AMD EPYC).", "Together these used 21 vCPU-hours.", "Its runs, timed or not, include those on the perfect crystal."]}}